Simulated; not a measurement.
{"series": "Loss of Me from GeMeₙ(NMe2)₄₋ₙ as a radical, in the gas", "what_changes": "the number of Me ligands, n", "about": "These values are gathered from the members' own records, and the series may have further members that aren't given here. A pair of members is compared in the methods that have both. The methods disagree on it if two put it in opposite orders, each by more than any stated margin, and it's otherwise too close to tell if one is within that margin. Signs are counted likewise. A percentage is null where the mean size is within the margin. Agreement between methods doesn't show that they're right.", "quantities": [{"quantity": "the reaction's enthalpy at 298 K, in kJ/mol", "methods_and_checks": ["Single points, in Gaussian bases, on PBE0-D3(BJ) structures, with shared vibrational and spin–orbit terms. CCSD(T) is in a triple-zeta basis, with MP2's correction to quadruple zeta. A member may never have been made. The check that follows covers only the members that are marked as within it. On 36 measured main-group bond enthalpies (nearly all to H, halogens or alkyls, and none of them to Ga or In), ωB97M-V is off by a mean of 10 kJ/mol (3.1%), and passes the marks that were set beforehand."], "members": [{"member": "GeMe(NMe2)3", "note": "It's within the check.", "ωB97M-V": 321.5, "PBE0-D3(BJ)": 306.1, "r²SCAN-D4": 277.4, "ωB97M(2)": 325.8, "CCSD(T)": 323.7}, {"member": "GeMe2(NMe2)2", "note": "It's within the check.", "ωB97M-V": 324.8, "PBE0-D3(BJ)": 312.1, "r²SCAN-D4": 287.8, "ωB97M(2)": 330.2, "CCSD(T)": 327.2}, {"member": "GeMe3(NMe2)", "note": "It's within the check.", "ωB97M-V": 322.6, "PBE0-D3(BJ)": 311.4, "r²SCAN-D4": 291.0, "ωB97M(2)": 329.1, "CCSD(T)": 325.8}, {"member": "GeMe4", "note": "It's within the check.", "ωB97M-V": 337.6, "PBE0-D3(BJ)": 328.8, "r²SCAN-D4": 312.0, "ωB97M(2)": 344.4, "CCSD(T)": 340.0}], "agreement": {"margin": 4.0, "all methods": {"on_each_member's_sign": {"agree": 4, "disagree": 0}, "on_each_pair's_order": {"agree": 3, "disagree": 0, "too_close_to_tell": 3}}, "PBE0-D3(BJ) against ωB97M-V": {"on_each_member's_sign": {"agree": 4, "disagree": 0}, "on_each_pair's_order": {"agree": 3, "disagree": 0, "too_close_to_tell": 3}, "mean_difference": -12.0, "mean_absolute_difference_as_percent_of_the_mean_size": 3.7, "mean_absolute_difference_in_changes_between_members_as_percent_of_their_mean_size": 42.2}, "r²SCAN-D4 against ωB97M-V": {"on_each_member's_sign": {"agree": 4, "disagree": 0}, "on_each_pair's_order": {"agree": 3, "disagree": 0, "too_close_to_tell": 3}, "mean_difference": -34.6, "mean_absolute_difference_as_percent_of_the_mean_size": 10.6, "mean_absolute_difference_in_changes_between_members_as_percent_of_their_mean_size": 120.6}, "ωB97M(2) against ωB97M-V": {"on_each_member's_sign": {"agree": 4, "disagree": 0}, "on_each_pair's_order": {"agree": 3, "disagree": 0, "too_close_to_tell": 3}, "mean_difference": 5.75, "mean_absolute_difference_as_percent_of_the_mean_size": 1.8, "mean_absolute_difference_in_changes_between_members_as_percent_of_their_mean_size": 17.0}, "CCSD(T) against ωB97M-V": {"on_each_member's_sign": {"agree": 4, "disagree": 0}, "on_each_pair's_order": {"agree": 3, "disagree": 0, "too_close_to_tell": 3}, "mean_difference": 2.55, "mean_absolute_difference_as_percent_of_the_mean_size": 0.8, "mean_absolute_difference_in_changes_between_members_as_percent_of_their_mean_size": 5.9}}}, {"quantity": "the length of the bond that breaks, in Å", "methods_and_checks": ["Relaxed in PBE0-D3(BJ), in the DFT code. On 33 measured gas-phase bond lengths, PBE0-D3(BJ) is off by a mean of 0.009 Å (0.5%), and passes the marks that were set beforehand."], "members": [{"member": "GeMe(NMe2)3", "PBE0-D3(BJ)": 1.941}, {"member": "GeMe2(NMe2)2", "PBE0-D3(BJ)": 1.948}, {"member": "GeMe3(NMe2)", "PBE0-D3(BJ)": 1.956}, {"member": "GeMe4", "PBE0-D3(BJ)": 1.952}]}]}